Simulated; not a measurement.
{"formula": "C23H32N4", "space_group": "P1", "property": "band gap", "method": {"name": "HSE06, without phonons or spin–orbit coupling, but for the values that name the coupling", "program": "dft", "known_error": ""}, "notes": ["Coordinates of k are in the reciprocal axes of the conventional cell."], "structure": {"cell": {"a": 7.95, "b": 8.28, "c": 8.417, "alpha": 78.66, "beta": 65.48, "gamma": 79.9}, "sites": [["C", "1a", 0, 0, 0], ["C", "1a", 0.0025, 0.0287, 0.8274], ["C", "1a", 0.0587, 0.1411, 0.5242], ["C", "1a", 0.0829, 0.1435, 0.6776], ["C", "1a", 0.1876, 0.4334, 0.0701], ["C", "1a", 0.2513, 0.5719, 0.4193], ["C", "1a", 0.2941, 0.668, 0.8334], ["C", "1a", 0.3934, 0.8734, 0.1702], ["C", "1a", 0.44, 0.5763, 0.2767], ["C", "1a", 0.4732, 0.853, 0.5692], ["C", "1a", 0.4749, 0.4301, 0.7892], ["C", "1a", 0.5337, 0.2523, 0.8276], ["C", "1a", 0.5585, 0.5481, 0.652], ["C", "1a", 0.5736, 0.452, 0.2143], ["C", "1a", 0.5797, 0.2723, 0.2824], ["C", "1a", 0.6806, 0.6958, 0.0437], ["C", "1a", 0.7396, 0.537, 0.5005], ["C", "1a", 0.8204, 0.815, 0.9886], ["C", "1a", 0.8534, 0.4398, 0.9398], ["C", "1a", 0.8751, 0.9082, 0.6607], ["C", "1a", 0.8873, 0.872, 0.0966], ["C", "1a", 0.8922, 0.9104, 0.8196], ["C", "1a", 0.9558, 0.0228, 0.5151], ["H", "1a", 0.07, 0.0655, 0.0501], ["H", "1a", 0.0584, 0.5146, 0.1164], ["H", "1a", 0.1213, 0.2293, 0.4083], ["H", "1a", 0.1646, 0.2337, 0.6822], ["H", "1a", 0.1566, 0.3147, 0.0577], ["H", "1a", 0.1443, 0.6312, 0.3702], ["H", "1a", 0.1806, 0.7599, 0.8922], ["H", "1a", 0.2572, 0.4155, 0.1611], ["H", "1a", 0.2205, 0.4452, 0.4763], ["H", "1a", 0.2346, 0.6394, 0.5255], ["H", "1a", 0.2725, 0.8936, 0.2912], ["H", "1a", 0.3398, 0.9278, 0.5966], ["H", "1a", 0.3456, 0.8619, 0.0673], ["H", "1a", 0.4332, 0.1737, 0.8337], ["H", "1a", 0.471, 0.9813, 0.1266], ["H", "1a", 0.4427, 0.239, 0.3758], ["H", "1a", 0.5333, 0.8306, 0.4321], ["H", "1a", 0.5488, 0.2248, 0.9537], ["H", "1a", 0.566, 0.9172, 0.5952], ["H", "1a", 0.631, 0.1933, 0.1783], ["H", "1a", 0.6349, 0.7002, 0.933], ["H", "1a", 0.6677, 0.2161, 0.7262], ["H", "1a", 0.6753, 0.2388, 0.3505], ["H", "1a", 0.7253, 0.5699, 0.3742], ["H", "1a", 0.8077, 0.411, 0.5068], ["H", "1a", 0.7804, 0.4455, 0.8521], ["H", "1a", 0.7985, 0.816, 0.6525], ["H", "1a", 0.8315, 0.6191, 0.504], ["H", "1a", 0.893, 0.3104, 0.9785], ["H", "1a", 0.8554, 0.8252, 0.2344], ["H", "1a", 0.9412, 0.0214, 0.3926], ["H", "1a", 0.9784, 0.5031, 0.8642], ["N", "1a", 0.311, 0.5086, 0.8994], ["N", "1a", 0.4422, 0.6943, 0.6828], ["N", "1a", 0.5136, 0.7296, 0.2012], ["N", "1a", 0.7393, 0.521, 0.0932]], "relaxed_in": "r²SCAN+rVV10", "starting_structure": "a measured one from the Crystallography Open Database"}, "values": {"band_gap_eV": 3.24, "gap_type": "indirect, but nearly direct", "valence_top_at": "zone-boundary point k = (0.5, 0.5, 0.5)", "conduction_bottom_at": "zone-boundary point k = (0.5, 0, 0.5)", "least_direct_gap_eV": 3.27, "least_direct_gap_at": "zone-boundary point k = (0.5, 0.5, 0.5)", "band_gap_with_spin_orbit_eV": 3.24}, "ground_state": {"method": "r²SCAN+rVV10", "program": "dft", "energy_above_hull_meV_per_atom": 154, "band_gap_eV": 2.45, "magnetic_order": "none"}, "notes_on_the_results": {"notes": ["Spin–orbit coupling doesn't change the gap in r²SCAN on this structure, and so is taken not to change HSE06's.", "The remaining notes are on the crystal's structure and ground state.", "Its volume ends 5% smaller than in the measured structure from which it began. The calculation leaves out thermal and zero-point expansion."]}, "run_times": {"this_property": ["HSE06 single point with band energies (59 atoms, 3×3×3 k-mesh, bands at 8 k-points): 31 s on 32 vCPUs (AMD EPYC).", "r²SCAN single point, 2 runs (59 atoms): 13 s (3×3×3 k-mesh) and 31 s (96 k-points) on 16 vCPUs (AMD EPYC).", "r²SCAN single point with band energies, 3 runs (59 atoms, 3×3×3 k-mesh): from 18 s (bands at 30 k-points) to 47 s (bands at 107 k-points) on 16 vCPUs (AMD EPYC), summing to 91 s.", "r²SCAN+SOC single point with band energies (59 atoms, 3×3×3 k-mesh, with a search for the band edges over many further k-points): 88 s on 16 vCPUs (AMD EPYC).", "Together these used 76 vCPU-minutes.", "Of these, the runs added for a study of the band edges with spin–orbit coupling (methods run: r²SCAN, r²SCAN+SOC) used 59 vCPU-minutes.", "A calculation may also rest on runs that weren't added for it."]}}